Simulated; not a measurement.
{"step": "H in the O vacancy + H on a nearby anion → the vacancy + H₂, in a cell of charge +2", "site": "a vacancy of O", "place": "0.5 Å into the monoclinic HfO₂ from interface 2, monoclinic HfO₂(001) over amorphous SiO₂", "stack": "monoclinic HfO₂(001) on amorphous SiO₂", "series": ["the reactions of one O vacancy (at O212, a vacancy of O) in a stack of monoclinic HfO₂(001) on amorphous SiO₂, by the reagent"], "model": "The clean cell has 267 atoms and is 11.5 × 11.6 Å in the plane. It repeats 13 Å of monoclinic HfO₂ and 14 Å of amorphous SiO₂, with no vacuum. The periodic stack has 13 Å of monoclinic HfO₂(001), at its own lattice, and 14 Å of amorphous SiO₂, with two abrupt interfaces and no hydrogen. The glass was melted and quenched between the crystal's faces, with springs to keep the crystal whole, on the learned potential NEP89, and then annealed on the learned potential PET-MAD, while a restraint kept the layers from polarising along the normal. This one was chosen from 8 that r²SCAN relaxed, by their energies, gaps, built-in fields and odd coordinations. r²SCAN aged it by keeping whichever of 377 local disturbances lowered it, and relaxed its atoms and its period. It is one model of many possible local structures.", "method": "Plane-wave PAW DFT in our DFT code, with waves that fade out about a cutoff of 510 eV and end at 561, the one k-point (¼, ¼, ¼) and 0.01 eV of Gaussian smearing. A model of springs sketched routes for this step, with its possible partners and the sides from which they meet. A learned potential followed those, and proposed 4 routes. The meta-GGA r²SCAN took a single point at each one's top, and relaxed the ends of the lowest 3, with all atoms free in a fixed lattice. It ran a climbing-image nudged elastic band of five inner images on 3 of them, and the one with about the lowest top is given, with a preference for the named bonds and for low ends. The screened hybrid HSE06 then relaxed that route's ends and band again. The values in the double range-separated hybrid HISS are single points on HSE06's structures. A charge's periodic images are removed by this study's own solution of Komsa and Pasquarello's model for layered dielectrics. A band edge is the bulk's in the same functional, lined up by the potential in its layer. Every functional's start, top and end were solved with a search for lower electronic states. This is one step at one site of one model, and another mechanism can be lower. The energies have no vibrations, tunnelling or temperature.", "known_errors": "Against 10 measured activation energies of H₂'s reaction with dangling bonds and of the H's loss, with zero-point terms, HSE06 was 0.35 eV off on average (16% of their size). That missed our marks, but beat predicting no change between like cases. The others' mean misses were: HISS 0.36 eV (17%), r²SCAN 0.39 eV (18%). At the Si and Ge of a channel, its barriers counted from H₂ in the gas were on average 0.33 eV too low (21%), and its energies to free an H atom 0.48 eV too high (18%). Some of the measured barriers count from H₂ dissolved in the oxide, which could move that first error by 0.1 eV (6%) either way. Those are all in Si, SiGe, SiC or SiO₂, and no other material's, passivant's or step's energy was checked. In 162 cases drawn at random, a wider search from another seed found a top over 0.1 eV lower in r²SCAN for 11, by up to 1.05 eV (65% of its barrier). In 124 cases, VASP's r²SCAN barrier on the same structures differed by 0.01 eV on average (0.9%).", "notes": ["In HSE06 and r²SCAN the program warned that an end may lie above its minimum, which would make the barrier from it too low.", "In HSE06 the path passes a well of at least 0.37 eV, so it is more than one step, and only one of its tops was climbed.", "In HSE06 the path dips at least 0.11 eV under its start on that side of the top, so the barrier from that dip is higher.", "In r²SCAN the path passes a well of at least 0.25 eV, so it is more than one step, and only one of its tops was climbed.", "In r²SCAN the path dips at least 0.07 eV under its start on that side of the top, so the barrier from that dip is higher."], "conventions": "The reaction energy is the end's less the start's. Each is this route's own local minimum, with the reactants or the products side by side, and their lowest form can lie well under it. Atoms keep their numbers in the clean stack, but for added ones and the site's own H, which follow those, and z runs across the layers. Each near atom is given in one periodic image, so a bond may cross the cell's edge. An IAO charge is an atom's charge in our DFT code's intrinsic atomic orbitals. This thin cell's gap is wider than the bulk's, so it can hold a carrier on atoms that it would leave in a thick layer.", "bonds_in_HSE06": {"broken": ["Hf3–O243", "Hf9–H269", "Si187–H268", "O243–H269"], "formed": ["Si187–O195", "H268–H269"]}, "barrier_eV": {"HSE06": 0.36, "HISS": 0.32, "r²SCAN": 0.36}, "reverse_barrier_eV": {"HSE06": 0.81, "HISS": 0.83, "r²SCAN": 0.94}, "reaction_energy_eV": {"HSE06": -0.44, "HISS": -0.52, "r²SCAN": -0.58}, "agreement_of_the_functionals": {"spread_of_the_barrier": "0.04 eV, or 11% of HSE06's barrier", "all_give_the_reaction_energy_one_sign": true}, "paths": {"HSE06": {"distance_along_it_angstrom": [0.0, 2.38, 3.87, 5.67, 7.49, 8.74, 10.56], "uncorrected_energy_eV": [0.0, -0.11, 0.3, -0.36, -0.26, 0.01, -0.52], "lengths_angstrom": {"Hf3–O243": [2.69, 3.68, 4.08, 4.0, 3.41, 3.31, 3.14], "Hf5–H268": [2.19, 2.16, 1.99, 1.96, 1.97, 2.0, 2.23], "Hf8–H268": [3.33, 3.47, 3.7, 2.16, 2.2, 3.02, 2.82], "Hf9–H269": [2.18, 2.39, 2.54, 2.54, 2.43, 2.82, 3.8], "Si187–O195": [3.27, 3.02, 1.98, 1.74, 1.74, 1.78, 1.82], "Si187–H268": [1.54, 1.53, 1.99, 3.72, 3.56, 2.77, 3.33], "O243–H269": [1.03, 0.98, 0.98, 0.98, 0.98, 1.29, 2.86], "H268–H269": [2.09, 2.75, 2.8, 3.81, 2.34, 0.98, 0.76]}}, "r²SCAN": {"distance_along_it_angstrom": [0.0, 2.36, 3.79, 5.66, 7.6, 8.62, 10.49], "uncorrected_energy_eV": [0.0, -0.07, 0.28, -0.34, -0.28, -0.09, -0.67], "lengths_angstrom": {"Hf3–O243": [2.68, 3.69, 4.07, 3.9, 3.32, 3.27, 3.1], "Hf5–H268": [2.19, 2.15, 1.98, 1.96, 1.97, 1.99, 2.22], "Hf8–H268": [3.34, 3.49, 3.68, 2.15, 2.26, 2.98, 2.78], "Hf9–H269": [2.17, 2.36, 2.54, 2.5, 2.64, 2.81, 3.8], "Si187–O195": [3.24, 2.97, 1.97, 1.74, 1.74, 1.78, 1.83], "Si187–H268": [1.54, 1.54, 2.01, 3.7, 3.49, 2.79, 3.35], "O243–H269": [1.04, 0.98, 0.98, 0.98, 0.98, 1.26, 2.88], "H268–H269": [2.09, 2.67, 2.79, 3.41, 2.05, 1.01, 0.76]}}}, "hydrogen's_vibrations_in_r²SCAN": {"moving_atoms_with_all_others_held": ["H268", "H269"], "harmonic_modes_per_cm": {"start": [730, 923, 1124, 1617, 1918, 2244], "top": [594, 784, 893, 1094, 1385, 3335], "end": [297, 399, 603, 867, 1086, 4076]}, "note": "The top's unstable mode needs atoms that are held here, so it isn't among these, and the top's zero-point term keeps a mode too many.", "zero_point_energy_to_add_eV": {"barrier": {"H": -0.029, "D": -0.021}, "reverse_barrier": {"H": 0.047, "D": 0.033}, "reaction_energy": {"H": -0.076, "D": -0.054}}}, "rates": {"about": "Estimates as (kT/h) exp(−barrier/kT), with any zero-point term above, and with no entropy or tunnelling. They are for atoms that already lie as at that end, so the supply of a reactant isn't in them. A barrier under 0.15 eV has none, nor has a path with no top between its ends, or an end that is held or that lies over a dip. The isotope ratio is from the harmonic partition functions of the modes above. An error of 0.1 eV is a factor of 18 at 125 °C, and of 6 at 400 °C.", "forward at 125 °C": {"log10_per_second": {"r²SCAN": 8.7}, "rate_over_that_with_D_for_every_moving_H": 1.1}, "forward at 400 °C": {"log10_per_second": {"r²SCAN": 10.7}, "rate_over_that_with_D_for_every_moving_H": 1.0}, "reverse at 125 °C": {"log10_per_second": {"HSE06": 2.1, "HISS": 1.8, "r²SCAN": 0.4}, "spread_in_decades": 1.7, "rate_over_that_with_D_for_every_moving_H": 0.9}, "reverse at 400 °C": {"log10_per_second": {"HSE06": 6.7, "HISS": 6.6, "r²SCAN": 5.8}, "spread_in_decades": 0.9, "rate_over_that_with_D_for_every_moving_H": 1.0}}, "electrons_in_HSE06": {"gap of monoclinic HfO₂, eV": 5.68, "start": {"iao_charges": {"H268": -0.26, "H269": 0.36, "Si187": 1.66, "Hf5": 1.54, "Hf8": 1.59, "O243": -0.8}, "localised orbitals over the valence edge of monoclinic HfO₂": [{"eV": 4.79, "spin": "both", "filling": 0.0, "largest_shares": {"Hf5": 0.39, "H268": 0.14}}]}, "top": {"iao_charges": {"H268": -0.37, "H269": 0.4, "Si187": 1.75, "Hf5": 1.55, "Hf8": 1.6, "O243": -0.81}, "localised orbitals over the valence edge of monoclinic HfO₂": [{"eV": -0.52, "spin": "both", "filling": 1.0, "largest_shares": {"H268": 0.42}}, {"eV": 5.06, "spin": "both", "filling": 0.0, "largest_shares": {"Hf5": 0.37, "H268": 0.13, "Hf8": 0.06}}]}, "end": {"iao_charges": {"H268": 0.07, "H269": 0.03, "Si187": 1.78, "Hf5": 1.53, "Hf8": 1.58, "O243": -0.9}, "localised orbitals over the valence edge of monoclinic HfO₂": [{"eV": 5.41, "spin": "both", "filling": 0.0, "largest_shares": {"Hf5": 0.29, "Hf9": 0.07, "H269": 0.05, "O128": 0.04}}]}}, "ends_in_HSE06": {"start": [{"atom": "H268", "bonds_angstrom": {"Si187": 1.539, "Hf5": 2.194}, "bond_angles_degrees": [120.7]}, {"atom": "H269", "bonds_angstrom": {"O243": 1.028, "Hf9": 2.179}, "bond_angles_degrees": [88.5]}, {"atom": "Si187", "bonds_angstrom": {"H268": 1.539, "O216": 1.589, "O239": 1.597, "O243": 1.67}, "bond_angles_degrees": [96.7, 100.5, 107.8, 111.4, 114.0, 122.2]}, {"atom": "Hf5", "bonds_angstrom": {"O112": 1.993, "O128": 2.017, "O110": 2.023, "O223": 2.052, "O251": 2.158, "H268": 2.194}}, {"atom": "Hf8", "bonds_angstrom": {"O143": 1.997, "O126": 2.039, "O102": 2.099, "O113": 2.13, "O234": 2.148, "O95": 2.253}}, {"atom": "O243", "bonds_angstrom": {"H269": 1.028, "Si187": 1.67, "Hf3": 2.691}, "bond_angles_degrees": [94.6, 102.3, 123.2]}], "end": [{"atom": "H268", "bonds_angstrom": {"H269": 0.763, "Hf5": 2.225}, "bond_angles_degrees": [80.3]}, {"atom": "H269", "bonds_angstrom": {"H268": 0.763}}, {"atom": "Si187", "bonds_angstrom": {"O243": 1.576, "O216": 1.609, "O239": 1.633, "O195": 1.825}, "bond_angles_degrees": [100.9, 102.6, 108.5, 112.4, 112.4, 119.6]}, {"atom": "Hf5", "bonds_angstrom": {"O128": 1.974, "O110": 2.015, "O112": 2.023, "O223": 2.047, "O251": 2.186, "H268": 2.225}}, {"atom": "Hf8", "bonds_angstrom": {"O143": 1.982, "O126": 2.034, "O113": 2.101, "O102": 2.111, "O234": 2.217, "O95": 2.234}}, {"atom": "O243", "bonds_angstrom": {"Si187": 1.576, "Hf9": 2.169}, "bond_angles_degrees": [151.9]}]}, "near_atoms_in_HSE06_angstrom": {"start": {"H269": [1.5, 1.17, 1.25], "O243": [1.97, 0.72, 0.46], "O217": [-0.6, -1.43, 1.02], "Si187": [1.4, 1.81, -0.67], "Hf9": [1.18, -0.81, 2.12], "O128": [0.34, 1.24, 2.2], "O239": [-0.13, 1.58, -1.08], "H268": [1.26, 3.0, 0.29], "O209": [1.68, -2.12, 0.58], "Si177": [-0.47, -1.38, -2.75], "O195": [0.58, -0.18, -3.13], "O223": [-1.93, 2.54, 0.55], "Si159": [-1.58, 2.37, -1.07], "Hf5": [-0.36, 3.08, 1.76], "O216": [2.51, 2.17, -1.74], "O107": [2.76, 0.23, 3.09], "O110": [-1.67, 2.52, 3.2], "O234": [3.91, 2.65, 0.35], "Si164": [3.7, 3.21, -1.19], "O207": [4.7, -0.56, -0.33], "Hf3": [4.53, 0.65, 1.28], "O251": [-0.51, 4.85, 0.54], "O134": [2.99, 4.64, -1.09], "O112": [-0.16, 4.6, 3.04], "O95": [2.41, 3.55, 3.51], "O262": [0.63, 5.37, -1.79], "O113": [4.52, 2.27, 2.89], "Hf8": [3.94, 4.09, 1.94], "O126": [2.64, 5.64, 2.18], "O143": [5.32, 4.93, 0.77], "Hf2": [-4.57, 5.29, 1.77], "O102": [5.35, 4.8, 3.33]}, "top, those over 0.1 Å from the start": {"H269": [0.0, 0.0, 0.0], "O243": [0.91, 0.22, -0.26], "Si187": [0.96, 1.37, -1.42], "O128": [0.28, 1.15, 2.25], "O239": [-0.44, 2.04, -1.76], "H268": [0.99, 2.61, 0.13], "Si177": [-0.44, -1.23, -2.62], "O195": [0.71, 0.09, -2.91], "O223": [-1.83, 2.5, 0.49], "Si159": [-1.84, 2.58, -1.17], "Hf5": [-0.22, 3.02, 1.65], "O216": [2.39, 1.92, -1.84], "O107": [2.81, 0.26, 3.0], "O234": [3.75, 2.46, 0.36], "Si164": [3.49, 2.99, -1.18], "Hf3": [4.64, 0.66, 1.34], "O134": [2.79, 4.43, -1.08], "O262": [0.48, 5.25, -1.86], "O143": [5.3, 4.81, 0.71]}, "end, those over 0.1 Å from the start": {"H269": [1.61, 2.96, 0.89], "O243": [1.64, 0.24, 0.0], "Si187": [1.21, 0.99, -1.32], "Hf9": [1.19, -0.67, 1.91], "O128": [0.2, 1.19, 2.16], "O239": [-0.18, 1.8, -1.03], "H268": [1.39, 3.65, 0.67], "O209": [1.63, -2.28, 0.59], "Si177": [-0.45, -1.36, -2.61], "O195": [0.74, 0.02, -2.8], "O223": [-2.07, 2.56, 0.51], "Si159": [-1.69, 2.43, -1.09], "Hf5": [-0.46, 2.99, 1.7], "O216": [2.37, 1.95, -1.88], "O107": [2.77, 0.28, 2.94], "O234": [3.72, 2.49, 0.32], "Si164": [3.47, 3.0, -1.24], "O251": [-0.56, 4.78, 0.46], "O134": [2.75, 4.43, -1.15], "O262": [0.5, 5.41, -1.88], "O143": [5.26, 4.8, 0.71], "Hf2": [-4.65, 5.26, 1.7]}}, "other_routes_in_r²SCAN": ["Its top lies 0.30 eV under the given one's, and in it Si187–H268 doesn't change as named.", "Its top lies 0.39 eV over the given one's."], "run_times": ["r²SCAN relaxation in our DFT code (267 atoms): 128 s on 16 vCPUs (AMD EPYC).", "r²SCAN single point with a search for lower states in our DFT code, 4 runs (267 to 268 atoms): 174 to 394 s each on 32 vCPUs (AMD EPYC, Intel Xeon).", "sketches of the reaction's routes from a model of springs: 5 s on 2 vCPUs (AMD EPYC).", "searches for saddles and their ends with a learned potential, and not DFT (268 atoms): 41 s on one shared H100.", "r²SCAN single point in our DFT code, 4 runs (268 atoms): 128 to 263 s each on 16 vCPUs (AMD EPYC, Intel Xeon, Intel Xeon Platinum 8259CL).", "r²SCAN relaxation of a reaction's end in our DFT code, 6 runs (268 atoms): 184 to 306 s each on 16 vCPUs (AMD EPYC, Intel Xeon 6975P-C).", "r²SCAN elastic band in our DFT code, 3 runs (268 atoms): 586 to 1,629 s each on 32 vCPUs (AMD EPYC, Intel Xeon).", "HSE06 relaxation in our DFT code (267 atoms): 445 s on 32 vCPUs (AMD EPYC).", "HSE06 single point with a search for lower states in our DFT code (267 atoms): 61 s on one H200.", "HSE06 relaxation of a reaction's end in our DFT code, 2 runs (268 atoms): 336 to 826 s each on 32 vCPUs (AMD EPYC, Intel Xeon).", "HSE06 elastic band in our DFT code (268 atoms): 232 s on one H100.", "HSE06 single point with a search for lower states in our DFT code, 3 runs (268 atoms): 64 to 65 s each on one H100.", "HISS single point with a search for lower states in our DFT code, 3 runs (268 atoms): 80 to 82 s each on one H100.", "HISS single point with a search for lower states in our DFT code (267 atoms): 89 s on one H200.", "r²SCAN displacements of hydrogen in our DFT code, 3 runs (268 atoms): 878 to 1,118 s each on 16 vCPUs (Intel Xeon, Intel Xeon Platinum 8488C)."]}